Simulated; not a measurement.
{"formula": "Tl2TiBr5Cl", "space_group": "I4mm", "property": "spin–orbit splittings at the band edges", "method": {"name": "r²SCAN with spin–orbit coupling", "program": "dft", "known_error": "In our tests on 11 semiconductors with no atom heavier than tellurium, r²SCAN's split-off energies were typically 5% under the measured ones (in Carrier and Wei, arXiv:cond-mat/0403409), while its gaps are usually too narrow, and its spin splittings have had only one test against measurement (Sakano et al., arXiv:1205.3005)."}, "notes": ["The bands, and so the gap, were made self-consistent with spin–orbit coupling, with no atom moved.", "The remaining notes are on the crystal's structure and ground state.", "The gap of a halide in r²SCAN+rVV10 is typically 25 to 35% too narrow, by our tests."], "values": {"r²SCAN_gap_without_the_coupling_eV": 1.6, "r²SCAN_gap_with_the_coupling_eV": 1.54, "valence_top_at": "Γ", "conduction_bottom_at": "Γ", "valence_spin_splitting_meV": 0, "valence_spin_splitting_coefficient_α_eV_Å": "under 0.05", "conduction_spin_splitting_meV": 0, "conduction_spin_splitting_coefficient_α_eV_Å": "under 0.05"}, "structure": {"cell": {"a": 7.256, "c": 9.91}, "sites": [["Tl", "4b", 0, 0.5, 0], ["Ti", "2a", 0, 0, 0.2539], ["Br", "2a", 0, 0, 1.0021], ["Br", "8c", 0.2446, 0.2446, 0.2496], ["Cl", "2a", 0, 0, 0.4872]], "relaxed_in": "r²SCAN+rVV10", "starting_structure": "a calculated one from the Alexandria database"}, "ground_state": {"method": "r²SCAN+rVV10", "program": "dft", "energy_above_hull_meV_per_atom": 5, "magnetic_order": "none"}, "notes_on_the_results": {"notes": ["Without the coupling, the conduction edge at Γ has three levels within 79 meV. With it, the second pair of levels there lies 79 meV higher than the first, and the third 83 meV higher. The closest fit to one threefold level has a split-off energy of 7.3 meV. That doesn't count as a value, since unrelated levels can fit so small an energy by chance.", "Without the coupling, the valence edge isn't a threefold level that lies clear of the other bands, so it gets no split-off energy.", "Spins at the valence edge: the band's two branches lie within 1 meV of each other. Near Γ they have no splitting that is linear in k, or one with a coefficient under 0.05 eV Å. The fit gives about 0.040, which is too small to be resolved here.", "Spins at the conduction edge: the band's two branches lie within 1 meV of each other. Near Γ they have no splitting that is linear in k, or one with a coefficient under 0.05 eV Å."]}, "run_times": {"this_property": ["r²SCAN single point, 2 runs (9 atoms): 14 s (75 k-points) and 14 s (144 k-points) on 4 vCPUs (Intel Xeon).", "r²SCAN single point with band energies, 2 runs (9 atoms, 75 k-points): 15 s (bands at 14 k-points) and 21 s (bands at 37 k-points) on 4 vCPUs (Intel Xeon).", "r²SCAN+SOC single point with band energies (9 atoms, 75 k-points, with a search for the band edges over many further k-points): 40 s on 16 vCPUs (Intel Xeon).", "Together these used 15 vCPU-minutes."]}}